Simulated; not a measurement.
{"step": "Al(CH3CH(CH2)CH3)2(iPr-amd)* → Al(CH3CH(CH2)CH3)2* + iPr-amd*", "abbreviations": {"CH3CH(CH2)CH3": "isobutyl, C4H9", "iPr-amd": "N,N'-diisopropylacetamidinate, C8H17N2"}, "face": "NiAl(110)", "about": "Part of a network of reactions for the thermal atomic layer deposition of NiAl on itself. The slab was cut from the crystal at rev-vdW-DF2's lattice (a = 2.881 Å), and is 6.2 Å thick, with its lowest 50% of atoms held and Al and Ni outermost. In rev-vdW-DF2 it had the lowest surface energy of 8 endings of 5 low-index faces that aren't polar, each in its smallest cell, at chemical potentials midway between those of the film's equilibria with its two neighbouring solids. In rev-vdW-DF2's tests of this slab with Cl, CO and an adatom, a finer k-mesh than the energies' moved an energy of adsorption by up to 0.02 eV (1.2%), a wider cell (where the site was the same) by 0.01 eV (1.1%), and more held layers by 0.04 eV (2.9%), where the percentages are of those energies' mean size.", "method": "Plane-wave PAW DFT in our DFT code. rev-vdW-DF2 made the structures and vibrations, from starts that learned potentials proposed, and r²SCAN+rVV10, optB88-vdW and RPBE are single points on those structures. optB88-vdW is close kin to rev-vdW-DF2, so their agreement shows little, and RPBE has no dispersion, so it binds large fragments too weakly. A star marks what is adsorbed. Each fragment is alone in its cell on a clean face, where a film that grows is crowded and rough. Energies are electronic, with no zero-point energy unless they say so. The slab is Al56Ni56, with its lowest 56 atoms held, in a cell of 1.64 nm² by 25 Å, with a dipole correction. Its k-mesh is 2×2 shifted for structures and 3×3 for energies, which are extrapolated from a Gaussian smearing of 0.2 eV. Each energy had a search for lower electronic states. rev-vdW-DF2's also tested for a magnet, and the other methods have spin only where it found one. Wavenumbers are with the slab held still, so by the reduced mass the stretch of a bond to one of its atoms is too low, by up to about half where that atom is much the lighter. Reactants and products are each at their lowest found, and apart, from runs that aren't among those timed here. Free molecules and solids were relaxed in rev-vdW-DF2 too, in cells and meshes of their own, and each method has one cutoff for them and the slab. Atoms count as bonded within 1.22 times the sum of their covalent radii plus 0.1 Å, and hollows of different stacking aren't told apart.", "search": "The learned potential PET-MAD began 64 scans, and refined the lowest. Another learned potential climbed from 32 copies of the lowest tops. DFT tried 1 of the lowest paths, and a lower one may exist. Moves between sites and conformers are taken to be faster than the step. One calculator jumped between all these structures, which is the likely cause of any warning on its trajectory's energy.", "known_errors": ["Against 15 barriers of small molecules on Ru, Rh, Ir and NiAl, derived from measurements (three are those of functionals that match molecular beams, one of them RPBE), the mean absolute error was 0.41 eV (46% of the mean size) in rev-vdW-DF2, 0.50 (55%) in r²SCAN+rVV10, 0.35 (39%) in optB88-vdW and 0.16 (18%) in RPBE. On average rev-vdW-DF2 put the 7 from the gas 0.56 eV (77%) too low, the 5 splittings on the surface 0.29 eV (31%) too low and the 3 recombinations 0.28 eV (22%) too high. In rev-vdW-DF2, 29 differences between them of over 0.2 eV (0.87 on average) were 58% off, and 86% had the right sign. So rev-vdW-DF2 missed our pass mark (0.2 eV and 25%, with differences under 50% off and 85% right in sign). RPBE met it. Trends between faces are barely tested. No measured case had a halogen, a precursor or a large ligand, or was on Mo or a silicide.", "In all 26 whole reactions that were checked against tabulated enthalpies (of metal halides, carbonyls and RuO₄), all four methods put the way from the gaseous precursor to the film too far uphill, by a mean 1.6 to 1.9 eV a molecule (47% to 57% of the mean size). Their spread doesn't show this error, and how it's shared among the steps is unknown.", "A random 162 steps were searched again on PET-MAD alone, about three times as hard and from another seed. In rev-vdW-DF2 its top was over 0.1 eV lower (about 14% of a typical barrier) in 24, and that much higher in 11. Only 10 of the lower ones were converged saddles that lead to the products, and those were at most 0.5 eV lower.", "As a test of the program alone, VASP made r²SCAN+rVV10 single points on the same structures for 1099 steps of smaller fragments without spin. Its barriers differed from our DFT code's by a mean 0.004 eV (0.6% of their mean size), and by at most 0.03."], "outcome": "On the lowest proposed path DFT couldn't converge this step's saddle, so the barrier is only an estimate, which may be too high or too low. The top is no stationary point: DFT relaxed it with its reacting coordinates held where PET-MAD's path was highest, and with springs on any other bond within the adsorbate that was about to part. Its distances from the slab were held too, as a first relaxation slid away from that point or was otherwise unsound. ", "reaction_energy_eV": {"rev-vdW-DF2": -0.31, "r²SCAN+rVV10": -0.39, "optB88-vdW": -0.19, "RPBE": 0.46, "range": "0.85 eV, 252% of their mean size (0.20 eV without RPBE)", "signs": "differ, but only by RPBE's"}, "in_rev-vdW-DF2": {"apart": {"Al(CH3CH(CH2)CH3)2(iPr-amd)*": "no bond to the slab", "Al(CH3CH(CH2)CH3)2*": "Al to 2 Al and 2 Ni", "iPr-amd*": "N to 1 Al (×2)"}, "at_the_top": {"bonds_to_the_slab_Å": {"Al1–Ni(s)": [2.43], "Al1–Al(s)": [3.05], "N44–Al(s)": [1.96], "N44–Ni(s)": [2.3]}, "own_bonds_Å": {"Al1–C2": 2.02, "C2–C5": 1.54, "C5–C7": 1.53, "C5–C11": 1.53, "Al1–C15": 2.01, "C15–C18": 1.53, "C18–C20": 1.52, "C18–C24": 1.53, "C28–C32": 1.52, "C32–N33": 1.3, "N33–C34": 1.49, "C34–C36": 1.53, "C34–C40": 1.53, "C32–N44": 1.42, "N44–C45": 1.53, "C45–C47": 1.53, "C45–C51": 1.54}, "bader_charge_e": -0.29, "bader_charges_e": {"Al1": 2.03, "C2": -0.66, "C5": 0.09, "C7": 0.02, "C11": 0.02, "C15": -0.64, "C18": 0.08, "C20": 0.02, "C24": 0.02, "C28": -0.01, "C32": 0.95, "N33": -1.16, "C34": 0.33, "C36": 0.01, "C40": 0.03, "N44": -1.27, "C45": 0.28, "C47": -0.01, "C51": 0.02}, "work_function_eV": {"clean": 4.87, "with_it": 4.01}, "d_band_centre_of_the_bonded_atoms_when_clean_eV": -1.54, "largest_move_of_a_slab_atom_Å": 0.26}}, "notes": ["Whatever has over nine atoms other than H is in a wider cell than the rest. Each energy is taken against its own cell's clean slab.", "In RPBE the reactant lies above the free molecule at this structure, so that method's rates here mean little.", "No barrier was sought between the gas and its adsorbed state."], "run_times": ["a search for a fragment's poses with the learned potential PET-MAD (166 atoms): 1,834 s on 16 vCPUs (AMD EPYC).", "a search for a step's saddles with the learned potential PET-MAD (166 atoms): 8,185 s on 16 vCPUs (Intel Xeon).", "rev-vdW-DF2 search for a saddle and its ends in our DFT code, with the learned potential PET-MAD choosing the steps (166 atoms): 4,564 s on 16 vCPUs (AMD EPYC).", "rev-vdW-DF2 relaxation of a slab in our DFT code (112 atoms): 39 s on 16 vCPUs (AMD EPYC).", "rev-vdW-DF2 single point on a slab in our DFT code, with a search for lower electronic states, 3 runs (112 to 166 atoms): 30 to 366 s each on 16 vCPUs (AMD EPYC).", "r²SCAN+rVV10 single point on a slab in our DFT code, with a search for lower electronic states, 2 runs (112 to 166 atoms): 181 to 658 s each on 16 vCPUs (AMD EPYC, Intel Xeon).", "optB88-vdW single point on a slab in our DFT code, with a search for lower electronic states, 2 runs (112 to 166 atoms): 49 to 216 s each on 16 vCPUs (AMD EPYC, Intel Xeon).", "RPBE single point on a slab in our DFT code, with a search for lower electronic states, 2 runs (112 to 166 atoms): 39 to 72 s each on 16 vCPUs (AMD EPYC, Intel Xeon).", "searches for saddles and their ends with a learned potential, and not DFT (166 atoms): 54 s on one shared H100.", "rev-vdW-DF2 relaxation of a held top in our DFT code, with the learned potential PET-MAD choosing the steps (166 atoms): 118 s on 16 vCPUs (AMD EPYC).", "rev-vdW-DF2 force constants of an adsorbate by finite differences in our DFT code, 9 runs (166 atoms): 917 to 3,628 s each on 16 vCPUs (AMD EPYC, Intel Xeon)."]}